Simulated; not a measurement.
{"formula": "MoS2", "space_group": "P6_3/mmc", "property": "point defect", "of": {"defect": "Zn on Mo's site"}, "method": {"name": "r²SCAN+rVV10 supercell at one k-point, searched from several starting structures in PBEsol, corrected for its size, and set against HSE06's band edges, with the energies of the states that are stable or nearly so from a larger supercell of 114 atoms", "program": "VASP 6.6.1, with our DFT code for the band edges and the permittivity, and pydefect 0.10.1 for the correction", "known_error": "This sort of defect wasn't checked systematically, but donors' levels deeper than 0.1 eV were 0.4 eV from measured ones on average, and anion vacancies' 0.6 eV; formation energies were 0.5 eV off for Schottky and Frenkel pairs, nearly all in halides, and a like calculation of neutral oxygen vacancies was 0.8 eV off; those tests had no larger supercell."}, "notes": ["Charges from 0 to −2 were calculated, in a supercell of 54 atoms whose images lie 9.5 Å apart. There, at one mean-value k-point, away from Γ, VASP relaxed 13 defect structures with PBEsol, and then, with r²SCAN+rVV10, the best at each charge that the defect held. A relaxation stops, often at its first step in the second functional, once it is predicted to gain under 4 meV more in the first or 8 meV in the second, and that gain is counted. One that runs out of steps may have up to 50 meV left. The size correction (after Kumagai and Oba) uses a static permittivity of 5.8 to 14.8 by axis."], "caution": "Some of these results are doubtful; see the notes after them.", "values": {"host_band_gap_eV": 1.47, "stable_charges": [0, -1, -2], "further_charges_may_be_stable": true, "transition_levels": [{"charges": "0/-1", "above_valence_band_eV": 0.37, "below_conduction_band_eV": 1.11}, {"charges": "-1/-2", "above_valence_band_eV": 1.05, "below_conduction_band_eV": 0.43}], "formation_energy_with_fermi_level_at_valence_band_top_eV": {"0": 4.32, "-1": 4.69, "-2": 5.74}, "formation_energy_with_fermi_level_in_mid_gap_eV": 3.95, "growth_for_these_energies": {"favours_the_defect": "most", "chemical_potentials_from_elements_at_0_K_eV": {"Zn": -1.95, "Mo": -2.97}, "in_equilibrium_with": ["elemental S", "solid ZnS from the Materials Project"]}, "capture_of_a_carrier": {"charge_before": -2, "captures": "hole", "zero_phonon_line_eV": 1.05, "relaxation_energy_eV": 0.03, "mean_phonon_energy_meV": null, "huang_rhys_factor": null, "classical_barrier_to_nonradiative_capture_eV": null, "emission_peak_if_radiative_eV": 1.02, "emission_width_at_300_K_eV": 0.09}}, "structure": {"cell": {"a": 3.173, "c": 12.435}, "sites": [["Mo", "2c", "1/3", "2/3", 0.25], ["S", "4f", "1/3", "2/3", 0.6249]], "relaxed_in": "r²SCAN+rVV10", "starting_structure": "a measured one from the Crystallography Open Database"}, "ground_state": {"method": "r²SCAN+rVV10", "program": "our DFT code", "energy_above_hull_meV_per_atom": 0, "magnetic_order": "none"}, "notes_on_the_results": {"notes": ["Aligned by the mean electrostatic potential, HSE06's valence-band top lies 0.28 eV below r²SCAN+rVV10's, and its conduction-band bottom 0.18 eV above r²SCAN+rVV10's, whose gap is 1.02 eV with the supercell's settings. Unless it is said below, a deep level stays put while those edges move, so its depth changes by that edge's shift.", "With r²SCAN+rVV10, VASP also relaxed the states that are stable or nearly so in a larger supercell, of 114 atoms whose images lie 13.8 Å apart, and corrected them likewise. That changed their energies by −0.03 eV at 0, −0.09 eV at −1 and −0.05 eV at −2. The results include those changes, while the structures, the relaxation that follows a capture and any other state's energy are the first cell's. Counting from the valence-band top, the first cell alone gave (0/−1) at 0.43 eV; (−1/−2) at 1.00 eV.", "At a charge of −2, with two unpaired electrons and 72% of the atoms' spin on four Mo, it has 6 S at 2.47 Å, where Mo had 6 S at 2.40 Å. At a charge of −1, with one unpaired electron and 72% of the atoms' spin on four Mo, it has 6 S at 2.49 Å, where Mo had 6 S at 2.40 Å. At a charge of 0, with two unpaired electrons and 76% of the atoms' spin on five Mo, it has 6 S at 2.46 to 2.50 Å, where Mo had 6 S at 2.40 Å.", "At a charge of −2 the defect can capture a hole from the valence-band top, which frees 1.05 eV. The atoms then move, by 0.7 amu^½ Å in mass-weighted distance, and give 0.03 eV to phonons, so the emission peaks at 1.02 eV. They relax too little within the cell for the phonons' energy to be told from noise, but by a classical estimate the band is 0.09 eV wide at half its height at 300 K. As it came, that energy is 33 meV, for a Huang–Rhys factor of 0.9, which is only for information. The two states' parabolas cross 8.8 eV up, which is the classical barrier to capture without light. Any error in HSE06's gap passes into these energies. With so little relaxation the barrier can't be told from noise either. In our tests in GaN, this method's emission peaks were 0.15 to 0.9 eV too low.", "The spin isn't settled, since in the first supercell, with no unpaired electrons the charge of 0 lies only about 0.05 eV higher than with two; and with three unpaired electrons the charge of −1 lies only about 0.01 eV higher than with one; and with no unpaired electrons the charge of −2 lies only about 0.02 eV higher than with two. No run was made at a positive charge, since the search stops where PBEsol shows no level of the defect's own for more holes, so such a state isn't ruled out.", "No charge more negative than −2 was calculated, though it may reach one, so a level may be missing, and the formation energy too high. This Zn has four valence electrons fewer than the Mo that it replaces, so the defect could take electrons as far as a charge of −4, and may well have further acceptor levels. Each charge's spin was chosen at a k-point that splits degenerate levels, and in PBEsol unless another came close there, so a higher one may be the true one. Only the nearest neighbours are listed, so longer bonds may be left out.", "The functionals r²SCAN+rVV10 and HSE06 agree that this defect can turn negative (an acceptor level), and that it is stable at a charge of 0, −1 and −2. A level counts here however deep it is, and needn't dope the crystal. Further charges may be stable in each. Of the levels that can be compared, (−1/−2) differs most: r²SCAN+rVV10 and HSE06 put it 71% and 79% of the way up their gaps, and differ by 8% of the gap. These results aren't independent: the hybrid starts from r²SCAN+rVV10's structures and spins and tries no other charge, and r²SCAN+rVV10 takes HSE06's band edges. The defect wasn't calculated in DD-RSH-CAM.", "Across a series of dopants on Mo's site in this crystal, r²SCAN+rVV10, HSE06 and DD-RSH-CAM agree on the trend of the levels that all three give as values. Among 20 dopants, 224 pairs of those levels have the same charges and lie at least 5% of the gap apart in some functional, and all three put 224 of these pairs in the same order. That leaves out any level that one of them doesn't settle, on which they may agree less. On whether a dopant can turn positive, negative, both or neither anywhere in the gap, they agree for 19 of the 20 whose stable charges all three give.", "The remaining notes are on the crystal's structure and ground state.", "At its size, the gap in r²SCAN+rVV10 is typically 20 to 40% too narrow, by our tests, and can be under half the real one."]}, "run_times": {"this_property": ["Our DFT code, r²SCAN single point, 2 runs (6 atoms): 4 s (98 k-points) and 9 s (432 k-points) on 4 vCPUs (Intel Xeon).", "Our DFT code, r²SCAN single point with band energies, 4 runs (6 atoms): from 7 s (98 k-points, bands at 8 k-points) to 11 s (98 k-points, bands at 79 k-points) on 4 vCPUs (Intel Xeon), summing to 34 s.", "Our DFT code, HSE06 single point with band energies (6 atoms, 243 k-points, bands at 4 k-points): 47 s on 16 vCPUs (Intel Xeon).", "Our DFT code, r²SCAN DFPT Γ-point phonons, permittivity and Born charges with their ground state (6 atoms, 243 k-points, further k-points of its own for the field's response): 12 s on 16 vCPUs (Intel Xeon).", "pydefect, finite-size charge corrections, 15 runs: 2 to 3 s each on 4 vCPUs (AMD EPYC), summing to 32 s.", "Its runs, timed or not, include those on the perfect crystal, and any on an element, but not those behind its hull of competing phases."]}}